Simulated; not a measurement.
{"formula": "BaMg(SeO4)2", "space_group": "R-3", "property": "large polarons", "method": {"name": "r²SCAN, by Fröhlich's model and Feynman's solution of it, from the band masses, the Born charges and the vibrations at Γ", "program": "dft", "known_error": "In our tests on six simple semiconductors and halides, the electrons' coupling lay within 20% of the value that follows from measurements in five (listed by Devreese, arXiv:cond-mat/0004497) and was half of it in CuCl (whose measured phonon we took from memory), and holes, edges of d or f bands and compounds of Pb, Bi or Po weren't tested."}, "notes": ["Spin–orbit coupling is left out. Where an edge is made of the levels of Se, other than s levels, it can change that carrier's mass severalfold, and the other values change with the mass.", "Masses are in electron masses, at the polar phonons' energy from each band edge, and α is the Fröhlich coupling. The model leaves out short-range forces, which can trap a carrier whatever its α.", "Here k is in the reciprocal vectors of the cell that is given.", "The remaining notes are on the crystal's structure and ground state.", "The gap in r²SCAN is typically 20 to 30% too narrow, by our tests."], "structure": {"cell": {"a": 5.044, "c": 22.519}, "sites": [["Ba", "3a", 0, 0, 0], ["Mg", "3b", 0, 0, 0.5], ["Se", "6c", 0, 0, 0.2417], ["O", "6c", 0, 0, 0.3151], ["O", "18f", 0.0129, 0.3612, 0.8882]], "relaxed_in": "r²SCAN", "starting_structure": "a calculated one from the Alexandria database"}, "values": {"electron_frohlich_coupling": 3.22, "electron_polaron_binding_meV": 140, "electron_polaron_mass_m_e": 1.1, "hole_frohlich_coupling": 9.29, "hole_polaron_binding_meV": null, "hole_polaron_mass_m_e": null, "mean_longitudinal_polar_phonon_meV": 41}, "ground_state": {"method": "r²SCAN", "program": "dft", "energy_above_hull_meV_per_atom": 18, "magnetic_order": "none"}, "notes_on_the_results": {"notes": ["ε∞ is 2.91 and ε₀ is 8.21, and 1/ε∞ − 1/ε₀, as a mean over directions, is 0.222. The longitudinal polar modes that screen most lie between 14 and 115 meV. One mean stands for them only roughly.", "Electrons, at Γ: the conductivity mass is 0.55, and α uses ⟨√m⟩² = 0.55. Summed over the polar modes, α is 3.22, and with a mean phonon of 41 meV the length √(ħ/2mω) is 12.9 Å. The polaron is bound by 140 meV, and its mass is 1.1.", "Holes, at the zone-boundary point k = (0, 0, 1.5): the conductivity mass is 4.1, and α uses ⟨√m⟩² = 4.5, over 2 bands. Summed over the polar modes, α is 9.29, and with a mean phonon of 41 meV the length √(ħ/2mω) is 4.5 Å. The polaron is bound by 498 meV, and its mass is 470. The bands' mixing, which is left out, would make the polaron heavier. By direction and band, the masses run from about 1.5 to 19 or more, so one mass stands for them only roughly. The polaron's binding and mass count as no value, since so strongly coupled a carrier may well trap itself and hop, which a large polaron's model doesn't describe. At Γ the valence bands are within 0.04 eV of this edge, which a parabola with that conductivity mass wouldn't be, so the holes' values are rough."]}, "run_times": {"this_property": ["r²SCAN DFPT Γ-point phonons, permittivity and Born charges with their ground state (12 atoms, 64 k-points, further k-points of its own for the field's response): 45 s on 16 vCPUs (Intel Xeon).", "r²SCAN single point with band energies, 2 runs (12 atoms, 64 k-points, bands at 77 k-points): 19 to 20 s each on 4 vCPUs (Intel Xeon).", "Together these used 15 vCPU-minutes."]}}